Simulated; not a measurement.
{"formula": "YMn4Am3O12", "space_group": "Pm", "property": "magnetic ground state among collinear orders", "method": {"name": "r²SCAN+U (U = 1.7 eV on Mn)", "program": "dft", "known_error": "On oxides and halides with a U in our tests, it told rightly whether a magnet has a net moment or is an antiferromagnet in 158 of 184, missed measured ordered moments by 0.3 μB on average, and gave an order to 10 of 11 that really have none."}, "notes": ["The moments are spins alone, and a site's is that within a sphere whose radius is about 0.4 of its atom's shortest bond.", "A label such as Mn1 counts that element's sites, in the structure's order.", "The values with spin–orbit coupling rest on a further run, with no atom moved and the spins started along c. All the others leave it out.", "Nearly all the compounds of Am from which the hull is built are copies of like elements' compounds, so a missing competing phase is likelier than usual.", "A partly filled 5f shell has several states in r²SCAN, and a calculation can end in one that is up to 0.1 eV per atom above the lowest, with another gap and another ranking of the magnetic orders. In our tests against measurement, r²SCAN bound trivalent americium too weakly, by about 0.8 eV for each Am atom, and tetravalent by 0.4. So it can make americium divalent where it really isn't.", "The moments on americium are the spins alone, without the orbital moment. In trivalent americium, the usual kind, the orbital moment cancels the spin, so americium may really have no moment.", "The fillings of the 5f orbitals in these states weren't compared, so some of the difference between them may not be a coupling of the spins."], "caution": "Some of these results are doubtful; see the notes after them.", "values": {"magnetic_order": "ferrimagnetic", "kind_of_order_is_decided_in_this_method": true, "net_moment_μB_per_formula_unit": 1.99, "magnetisation_T": 0.098, "site_moments_μB": {"Mn1": -3.32, "Mn2": -3.33, "Am1": 5.39, "Am2": 5.39, "Am3": 5.38, "O5": -0.05, "O6": -0.07, "O7": -0.06, "O8": -0.05}, "spin_polarisation_at_fermi_level_percent": null, "with_spin_orbit": {"sizes_of_spin_moments_μB": {"Mn": 3.34, "Am": 5.17}, "net_spin_moment_μB_per_formula_unit": 1.27}, "without_it_on_the_same_k_points": {"sizes_of_spin_moments_μB": {"Mn": 3.32, "Am": 5.39}, "net_spin_moment_μB_per_formula_unit": 1.99}, "list_of_orders": [{"order": "the ground state's order (spins opposed in all of the Am1–Mn2 pairs at 3.16 Å, all of the Am3–Mn2 pairs at 3.19 Å, all of the Am2–Mn1 pairs at 3.20 Å and none of the Am1–Am2 pairs at 5.15 Å)", "energy_meV_per_magnetic_atom": -26}, {"order": "spins opposed in all of the Am1–Mn2 pairs at 3.16 Å, none of the Am3–Mn2 pairs at 3.19 Å, all of the Am2–Mn1 pairs at 3.20 Å and none of the Am1–Am2 pairs at 5.15 Å", "energy_meV_per_magnetic_atom": -16.7}, {"order": "spins opposed in all of the Am1–Mn2 pairs at 3.16 Å, all of the Am3–Mn2 pairs at 3.19 Å, none of the Am2–Mn1 pairs at 3.20 Å and all of the Am1–Am2 pairs at 5.15 Å", "energy_meV_per_magnetic_atom": -15.3}, {"order": "parallel spins", "energy_meV_per_magnetic_atom": 0}]}, "structure": {"cell": {"a": 5.382, "b": 7.493, "c": 5.865, "beta": 89.88}, "sites": [["Y", "1a", -0.0008, 0, 0.0197], ["Mn", "2c", 0.0124, 0.2492, 0.4418], ["Mn", "2c", 0.5102, 0.2475, 0.9401], ["Am", "1a", 0.5222, 0, 0.5107], ["Am", "1b", 0.021, 0.5, 0.8754], ["Am", "1b", 0.5017, 0.5, 0.3693], ["O", "1a", 0.105, 0, 0.4018], ["O", "1a", 0.404, 0, 0.9129], ["O", "1b", 0.5995, 0.5, 0.9628], ["O", "1b", 0.92, 0.5, 0.4695], ["O", "2c", 0.215, 0.2912, 0.114], ["O", "2c", 0.3095, 0.2913, 0.6118], ["O", "2c", 0.7209, 0.205, 0.2621], ["O", "2c", 0.8104, 0.1989, 0.7725]], "relaxed_in": "r²SCAN+U (U = 1.7 eV on Mn)", "starting_structure": "a guess, made by putting other elements into another crystal's structure, with its cell estimated from like compounds, by learned potentials and a fit to DFT's volumes"}, "ground_state": {"method": "r²SCAN+U", "program": "dft", "energy_above_hull_meV_per_atom": 17}, "notes_on_the_results": {"notes": ["By their coarse meshes of k-points, the list's energies can be several meV off.", "Spins are opposed in all of the Am1–Mn2 pairs at 3.13 Å and in all of the Am3–Mn2 pairs at 3.15 Å. The pairs that O bridges at over 140° are Mn–O–Mn at 3.71 to 4.00 Å (144 to 150°), all parallel; and Am–O–Am at 5.08 Å (152 to 154°), all parallel.", "This is the lowest state found from 47 collinear starts. The list's distances and energies, per Mn or Am atom, are from rougher runs with fewer k-points, on the structure relaxed from parallel spins. With the two compared states relaxed and with the full k-points, this state lies 31 meV per Mn or Am atom below parallel spins. The list leaves out further states, from −13.4 up.", "The electrons with a U may settle in several states, and this is the lowest that a search found in this cell.", "It isn't a half-metal: the majority spin has a gap of 0.38 eV, but the bands that touch have opposite spins. r²SCAN puts the filled 5f levels of americium too high and the empty ones too low, which can close a gap, and then makes its magnetic order and spin polarisation unreliable.", "r²SCAN+U can leave a compound of trivalent Mn without a gap, and in another magnetic order, where the real one is an insulating antiferromagnet.", "The crystal comes out as a metal with its U, which suits insulators: a U favours moments, and an order of charges or orbitals that would open a gap can be missed.", "No value is given for the spin polarisation at the Fermi level, since the states vary too steeply with energy there for an average to describe them."]}}